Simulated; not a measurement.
{"formula": "Y4N2Te2Se", "space_group": "C2/m", "property": "elastic stiffness", "method": {"name": "r²SCAN, from the stresses under strains of about 1% with the atoms relaxed, at 0 K", "program": "dft", "known_error": "In our tests of r²SCAN on semiconductors and insulators without moments, the bulk modulus was typically 6% from the measured one (167 crystals), and the shear modulus 4%, mostly too high (57)."}, "notes": ["The constants are the independent ones, in Voigt's notation, with x along a and y in the plane of a and b.", "The values leave out spin–orbit coupling."], "caution": "The crystal's structure or ground state is in some doubt; see the notes after the results.", "values": {"bulk_modulus_GPa": null, "shear_modulus_GPa": null, "young_modulus_GPa": null, "poisson_ratio": null, "elastically_stable": false, "elastic_constants_GPa": {"C11": 86.7, "C12": 29.5, "C13": 23.4, "C22": 131, "C23": 29.7, "C33": 106, "C44": -9.4, "C55": 17.3, "C66": 48.2, "C15": -16.4, "C25": -16.4, "C35": -4.2, "C46": -15.8}, "density_g_per_cm3": 5.45}, "structure": {"cell": {"a": 15.64, "b": 4.013, "c": 7.263, "beta": 106.5}, "sites": [["Y", "4i", 0.2104, 0, 0.1482], ["Y", "4i", 0.446, 0, 0.2262], ["N", "4i", 0.3233, 0, 0.0119], ["Te", "4i", 0.1344, 0, 0.5374], ["Se", "2a", 0, 0, 0]], "relaxed_in": "r²SCAN", "starting_structure": "a calculated one from the Alexandria database"}, "ground_state": {"method": "r²SCAN", "program": "dft", "energy_above_hull_meV_per_atom": 48, "magnetic_order": "none"}, "notes_on_the_results": {"notes": ["The crystal is mechanically unstable, and has no moduli: a strain in the proportions ε₄ = 1, ε₆ = 0.3 lowers its energy.", "The remaining notes are on the crystal's structure and ground state.", "Without spin–orbit coupling, a narrow gap in r²SCAN of a compound of Sb, Te, Hg or Tl can be too wide as well as too narrow."]}, "run_times": {"this_property": ["r²SCAN relaxation in a fixed cell for the elastic constants, 9 runs (9 atoms, 240 k-points): from 15 s (3 steps) to 39 s (5 steps) on 16 vCPUs (AMD EPYC), summing to 4.0 min.", "r²SCAN single point for the elastic constants (9 atoms, 240 k-points): 20 s on 4 vCPUs (AMD EPYC).", "Together these used 66 vCPU-minutes."]}}